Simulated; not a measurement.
{"formula": "SiC", "crystal": "4H-SiC", "space_group": "P6_3mc", "property": "how much a point defect lowers the lattice thermal conductivity", "of": {"defect": "Ta on Si's site", "site": "2a (0, 0, 0)", "charge": 1, "unpaired_electrons": 0, "guest's_distance_from_that_site_in_r²SCAN_Å": 0.06, "masses_amu": {"Ta": 180.9, "Si": 28.1}, "1e20_per_cm3_as_percent_of_the_atoms": 0.1}, "series": ["Defects on Si's site in 4H-SiC, at a charge of +1, as scatterers of heat", "Ta on Si's site in 4H-SiC, at each charge, as a scatterer of heat", "Ta on Si's site in different crystals, at a charge of +1, as a scatterer of heat"], "method": {"programs": "VASP 6.6.1 for the forces, phono3py 4.13 for three-phonon scattering and the Boltzmann equation, FourPhonon 1.3 for four-phonon scattering, and our own scripts for the sum over the three lowest branches, isotope scattering (by Tamura's formula), relaxations, force constants and T-matrix", "steps": ["The defect's spin and starting structure were taken from a separate search of ours in VASP, among several structures. By that search's energies in r²SCAN, set against HSE06's band edges, this is its stable charge for Fermi levels from 0 to 2.34 eV above the valence-band top, in a gap of 3.14 eV.", "It was relaxed in r²SCAN in supercells of 72 and 256 sites, and from r²SCAN's structure in HSE06 and in PBEsol in 72, each at that method's own lattice constants, in a uniform background charge. Since one k-point can distort a defect in the small supercell, r²SCAN relaxed it there with 3 symmetric ones, and the force that one alone then leaves was taken out of the other two methods' relaxations. Its distances and stretching constants are given for the large supercell in r²SCAN, and for the small one in the other two.", "In each of those, force constants were calculated for the guest and its first neighbours, and for any far-moved or spin-bearing atoms and their neighbours, by moves of ±0.02 Å, with symmetry used for equivalent atoms. In r²SCAN's small supercell that was done for the nearest 18 atoms, out to about the second neighbours, and every method takes the outer ones' part from there. HSE06 and PBEsol take the change from the small supercell to the large one from r²SCAN. Further out, to about 8 Å, the change in the force constants comes from the defect's strain and the pure crystal's third-order constants.", "Each phonon's rate of scattering is the T-matrix's, which holds to all orders for one defect in an endless crystal (after Mingo and others, 2010). It's averaged over the defect's orientations, multiplied by the concentration, and added to the phonon's other rates. A rate that is given for a frequency is a weighted mean over the phonons within about 12% of it, each scaled to it as the fourth power (or within about 20% and as the square, for the pure crystal's). So near a sharp resonance it can be far from the rate at that very frequency. Mass and bonds interfere, so their separate parts don't add up to the whole. A resonance here is a frequency at which one scattering channel's phase shift rises through an odd multiple of π/2, where that channel scatters as strongly as it can. It may be sharp or very broad, and is counted only if the shift goes on by at least 0.1π before it falls back. The shifts are found with the crystal's spectrum smoothed over about 0.2% of its highest frequency, so a resonance that needs a sharper feature of that spectrum, such as a flat band's edge, isn't counted. In 200 tests on coarser grids of frequencies and wavevectors, 96% gave the same result within 3%. In the others the lowest resonance moved by up to 60%, or was found on only one grid.", "The pure crystal was relaxed in each method, at 0 K and with no thermal expansion. HSE06's was relaxed in r²SCAN with the hybrid's change in the forces and stress added, as found in a supercell of 72 atoms.", "Its harmonic force constants come from moving each atom by ±0.02 Å, in r²SCAN in a supercell of 256 atoms. HSE06's and PBEsol's are those, plus the method's own difference from r²SCAN in 72 atoms. Each supercell has one k-point, away from Γ, and a cutoff of 420 eV. The dipoles' long-range part has VASP's Born charges in PBEsol, and the electronic permittivity in r²SCAN from our DFT code. It's multiplied by 1.02 in HSE06 and 0.92 in PBEsol, as fitted to their distant force constants.", "Its third- and fourth-order constants were fitted to the forces in small, randomly shaken supercells, in r²SCAN and in PBEsol. HSE06 has no fit of its own. It takes r²SCAN's, with the third order multiplied by 1.03, the ratio of the two methods' cubic forces in one shaken supercell.", "The conductivity is the lattice's alone, with three-phonon, four-phonon and natural isotope scattering, and is a mean over directions unless one is named. Relaxation times were summed over a mesh of 3,703 wavevectors, except in the three lowest branches, which our own script summed over 6,000 distinct ones that crowd towards Γ. There the three- and four-phonon rates are interpolated, with the three-phonon ones near Γ calculated on meshes two and four times as fine. For longer waves than were calculated, both are taken to fall as the square of the frequency. What the full solution of the Boltzmann equation adds to the relaxation times' result was taken from a mesh of 1,125 wavevectors, and the tunnelling between branches was added."], "known_error": "This method missed our pass mark against measurements at 300 K. For 11 impurities that give few free carriers, r²SCAN's added thermal resistivity is typically off by a factor of 1.6, either way, where the mark was 1.5. The worst three are off by 2.5 to 3, and the conductivity itself typically by 22%. Of 21 pairs of their samples that differ clearly, 15 are in the right order. A twelfth impurity gave no result. It's much worse for dopants that give free carriers. For five in Si, 3C-SiC and GaN, the measured added resistivity is typically four times r²SCAN's, and can be far more, probably because the carriers' own scattering is left out. So these values aren't those of a crystal with that many free carriers. The change in the force constants is cut off beyond the nearest atoms, in every method alike. Against r²SCAN's own forces for a frozen sound wave, on ten dopants, that put the bonds' part of the scattering off by about 10% in the middle of the acoustic band, and by a typical factor of 1.5 (2.7 at worst) at the lowest frequencies tested, either way. Against published calculations of 12 defects, r²SCAN's added resistivity is within 40% for nine. For three shallow dopants it's about two to four times smaller than theirs, which we haven't explained."}, "results": {"r²SCAN": {"mean_conductivity_at_300_K_without_free_carriers_W_per_m_K": {"pure": 412, "1e17 per cm³": 405, "1e18 per cm³": 367, "1e19 per cm³": 271, "1e20 per cm³": 122, "1e21 per cm³": 32.7}, "defects_per_cm3_that_lower_it_by": {"a tenth": 8.8e+17, "half": 2.8e+19}, "with_1e20_defects_per_cm3": {"fall_at_300_K_percent": 70, "added_thermal_resistivity_at_300_K_m_K_per_kW": 5.7, "conductivity_at_300_K_with_part_of_the_scattering_W_per_m_K": {"the change of mass alone": 132, "the change of the bonds alone": 264}, "other_conductivities_W_per_m_K": {"across c, at 300 K": {"pure": 438, "with_defects": 128}, "along c, at 300 K": {"pure": 360, "with_defects": 111}, "at 200 K": {"pure": 898, "with_defects": 165}, "at 400 K": {"pure": 260, "with_defects": 99.9}, "at 600 K": {"pure": 150, "with_defects": 74.4}, "with boundaries that limit free paths to 20 nm, at 300 K": {"pure": 32.1, "with_defects": 25.2}, "with boundaries that limit free paths to 100 nm, at 300 K": {"pure": 93.8, "with_defects": 51.7}, "with boundaries that limit free paths to 1000 nm, at 300 K": {"pure": 233, "with_defects": 76.8}}, "below_which_half_of_the_heat_is_carried_by_relaxation_times_at_300_K": {"frequency_THz": {"pure": 5.1}, "free_path_nm": {"pure": 700}}, "mean_scattering_rates_of_phonons_at_300_K_per_ns": {"2 THz": {"by_the_defects": 4.2, "by_their_mass_alone": 3.3, "by_their_bonds_alone": 0.2, "in_the_pure_crystal": 1.9}, "3 THz": {"by_the_defects": 91, "by_their_mass_alone": 38, "by_their_bonds_alone": 1.1, "in_the_pure_crystal": 6.6}, "4 THz": {"by_the_defects": 720, "by_their_mass_alone": 550, "by_their_bonds_alone": 3.7, "in_the_pure_crystal": 6.6}, "6 THz": {"by_the_defects": 110, "by_their_mass_alone": 140, "by_their_bonds_alone": 29, "in_the_pure_crystal": 22}, "8 THz": {"by_the_defects": 79, "by_their_mass_alone": 62, "by_their_bonds_alone": 88, "in_the_pure_crystal": 30}, "12 THz": {"by_the_defects": 76, "by_their_mass_alone": 67, "by_their_bonds_alone": 31, "in_the_pure_crystal": 100}}}, "lowest_resonance": {"frequency_THz": 3.5}, "the_guest's_neighbours": [{"to": "3 C", "distance_Å": 2.02, "stretching_constant_eV_per_Å2": 17.4}, {"to": "1 C", "distance_Å": 2.03, "stretching_constant_eV_per_Å2": 16.1}], "Si's_neighbours_in_the_pure_crystal": [{"to": "4 C", "distance_Å": 1.88, "stretching_constant_eV_per_Å2": 10.2}], "principal_stiffnesses_against_moving_that_atom_alone_eV_per_Å2": {"Ta": [29.8, 35.6, 35.6], "Si in the pure crystal": [25.7, 26.7, 26.7]}}, "HSE06": {"mean_conductivity_at_300_K_without_free_carriers_W_per_m_K": {"pure": 454, "1e17 per cm³": 445, "1e18 per cm³": 400, "1e19 per cm³": 289, "1e20 per cm³": 128, "1e21 per cm³": 33.7}, "defects_per_cm3_that_lower_it_by": {"a tenth": 7.7e+17, "half": 2.5e+19}, "with_1e20_defects_per_cm3": {"fall_at_300_K_percent": 72, "added_thermal_resistivity_at_300_K_m_K_per_kW": 5.6, "conductivity_at_300_K_with_part_of_the_scattering_W_per_m_K": {"the change of mass alone": 138, "the change of the bonds alone": 277}, "other_conductivities_W_per_m_K": {"across c, at 300 K": {"pure": 482, "with_defects": 134}, "along c, at 300 K": {"pure": 396, "with_defects": 116}, "at 200 K": {"pure": 973, "with_defects": 169}, "at 400 K": {"pure": 287, "with_defects": 105}, "at 600 K": {"pure": 165, "with_defects": 78.8}, "with boundaries that limit free paths to 20 nm, at 300 K": {"pure": 33.0, "with_defects": 25.9}, "with boundaries that limit free paths to 100 nm, at 300 K": {"pure": 98.2, "with_defects": 53.7}, "with boundaries that limit free paths to 1000 nm, at 300 K": {"pure": 251, "with_defects": 80.0}}, "below_which_half_of_the_heat_is_carried_by_relaxation_times_at_300_K": {"frequency_THz": {"pure": 5.1}, "free_path_nm": {"pure": 820}}, "mean_scattering_rates_of_phonons_at_300_K_per_ns": {"2 THz": {"by_the_defects": 4.4, "by_their_mass_alone": 3.3, "by_their_bonds_alone": 0.23, "in_the_pure_crystal": 1.8}, "3 THz": {"by_the_defects": 110, "by_their_mass_alone": 38, "by_their_bonds_alone": 1.2, "in_the_pure_crystal": 6.0}, "4 THz": {"by_the_defects": 710, "by_their_mass_alone": 540, "by_their_bonds_alone": 4.2, "in_the_pure_crystal": 5.9}, "6 THz": {"by_the_defects": 110, "by_their_mass_alone": 140, "by_their_bonds_alone": 35, "in_the_pure_crystal": 20}, "8 THz": {"by_the_defects": 79, "by_their_mass_alone": 63, "by_their_bonds_alone": 94, "in_the_pure_crystal": 30}, "12 THz": {"by_the_defects": 77, "by_their_mass_alone": 68, "by_their_bonds_alone": 31, "in_the_pure_crystal": 91}}}, "lowest_resonance": {"frequency_THz": 3.5}, "the_guest's_neighbours": [{"to": "3 C", "distance_Å": 2.01, "stretching_constant_eV_per_Å2": 18.2}, {"to": "1 C", "distance_Å": 2.03, "stretching_constant_eV_per_Å2": 16.3}], "Si's_neighbours_in_the_pure_crystal": [{"to": "4 C", "distance_Å": 1.88, "stretching_constant_eV_per_Å2": 10.7}], "principal_stiffnesses_against_moving_that_atom_alone_eV_per_Å2": {"Ta": [30.1, 36.3, 36.3], "Si in the pure crystal": [26.3, 27.4, 27.4]}}, "PBEsol": {"mean_conductivity_at_300_K_without_free_carriers_W_per_m_K": {"pure": 415, "1e17 per cm³": 406, "1e18 per cm³": 364, "1e19 per cm³": 262, "1e20 per cm³": 118, "1e21 per cm³": 31.6}, "defects_per_cm3_that_lower_it_by": {"a tenth": 7.3e+17, "half": 2.4e+19}, "with_1e20_defects_per_cm3": {"fall_at_300_K_percent": 72, "added_thermal_resistivity_at_300_K_m_K_per_kW": 6.1, "conductivity_at_300_K_with_part_of_the_scattering_W_per_m_K": {"the change of mass alone": 128, "the change of the bonds alone": 251}, "other_conductivities_W_per_m_K": {"across c, at 300 K": {"pure": 440, "with_defects": 123}, "along c, at 300 K": {"pure": 363, "with_defects": 107}, "at 200 K": {"pure": 888, "with_defects": 157}, "at 400 K": {"pure": 262, "with_defects": 96.2}, "at 600 K": {"pure": 151, "with_defects": 71.5}, "with boundaries that limit free paths to 20 nm, at 300 K": {"pure": 31.6, "with_defects": 24.7}, "with boundaries that limit free paths to 100 nm, at 300 K": {"pure": 92.0, "with_defects": 50.4}, "with boundaries that limit free paths to 1000 nm, at 300 K": {"pure": 230, "with_defects": 74.4}}, "below_which_half_of_the_heat_is_carried_by_relaxation_times_at_300_K": {"frequency_THz": {"pure": 4.9}, "free_path_nm": {"pure": 850}}, "mean_scattering_rates_of_phonons_at_300_K_per_ns": {"2 THz": {"by_the_defects": 5.5, "by_their_mass_alone": 4.0, "by_their_bonds_alone": 0.28, "in_the_pure_crystal": 2.2}, "3 THz": {"by_the_defects": 190, "by_their_mass_alone": 52, "by_their_bonds_alone": 1.5, "in_the_pure_crystal": 6.0}, "4 THz": {"by_the_defects": 610, "by_their_mass_alone": 670, "by_their_bonds_alone": 5.4, "in_the_pure_crystal": 5.8}, "6 THz": {"by_the_defects": 93, "by_their_mass_alone": 110, "by_their_bonds_alone": 46, "in_the_pure_crystal": 23}, "8 THz": {"by_the_defects": 79, "by_their_mass_alone": 59, "by_their_bonds_alone": 82, "in_the_pure_crystal": 35}, "12 THz": {"by_the_defects": 77, "by_their_mass_alone": 68, "by_their_bonds_alone": 31, "in_the_pure_crystal": 100}}}, "lowest_resonance": {"frequency_THz": 3.4}, "the_guest's_neighbours": [{"to": "3 C", "distance_Å": 2.01, "stretching_constant_eV_per_Å2": 17.5}, {"to": "1 C", "distance_Å": 2.03, "stretching_constant_eV_per_Å2": 15.9}], "Si's_neighbours_in_the_pure_crystal": [{"to": "4 C", "distance_Å": 1.89, "stretching_constant_eV_per_Å2": 10.3}], "principal_stiffnesses_against_moving_that_atom_alone_eV_per_Å2": {"Ta": [28.6, 34.2, 34.2], "Si in the pure crystal": [24.6, 25.6, 25.6]}}}, "agreement": "At 300 K, 1e20 of these defects per cm³ lower the mean conductivity by 70% in r²SCAN, 72% in HSE06 and 72% in PBEsol. So the methods agree closely on the added resistivity, whose largest value is 1.08 times the smallest. Beside that of the Si that it replaces, the guest's mean stiffness is 28% higher in r²SCAN, 27% higher in HSE06 and 28% higher in PBEsol. In every method the change of mass alone scatters more than that of the bonds. The lowest resonance is at 3.5 THz in r²SCAN, 3.5 THz in HSE06 and 3.4 THz in PBEsol.", "structure": {"host": {"cell_in_Å": {"r²SCAN": {"a": 3.076, "c": 10.071}, "HSE06": {"a": 3.069, "c": 10.048}, "PBEsol": {"a": 3.079, "c": 10.08}}, "sites_in_r²SCAN": [["Si", "2a", 0.0, 0.0, 0.0], ["Si", "2b", 0.3333, 0.6667, 0.25], ["C", "2a", 0.0, 0.0, 0.1874], ["C", "2b", 0.3333, 0.6667, 0.4381]], "starting_structure": "a calculated one from the Alexandria database"}, "the_guest's_place_in_r²SCAN_as_fractions_of_the_cell": [0.002, 0.001, 0.994], "nearby_atoms_in_r²SCAN_in_Å_from_the_guest_with_x_along_a_and_y_in_the_plane_of_a_and_b": [["Ta", 0.0, 0.0, 0.0], ["C", 1.66, 0.96, -0.62], ["C", -1.67, 0.95, -0.62], ["C", -0.01, -1.92, -0.62], ["C", 0.0, 0.0, 2.03], ["C", 0.0, 0.0, -3.06], ["Si", 1.57, 0.9, -2.5], ["Si", -1.58, 0.9, -2.5], ["Si", -0.01, -1.82, -2.5], ["Si", 3.12, -0.01, 0.06], ["Si", 1.55, 2.71, 0.06], ["Si", -1.56, 2.71, 0.06], ["Si", 1.56, -2.71, 0.06], ["Si", -3.13, -0.01, 0.06], ["Si", -1.57, -2.71, 0.06], ["Si", 0.0, 1.8, 2.6], ["Si", 1.56, -0.91, 2.6], ["Si", -1.57, -0.91, 2.6]]}, "notes": {"on all the methods": ["These values are for this defect alone, spread at random, with no clusters or precipitates. The higher concentrations may be far more than the crystal can dissolve.", "A charged defect comes with free carriers or with other defects that balance its charge, and their own scattering is left out, as is any heat that carriers conduct. For a shallow dopant, the free carriers can scatter more than the dopant does.", "The charge's pull on the ions is included only within the supercell. In 16 tests in r²SCAN, carrying it on to 11 Å by Coulomb's law typically raised the added resistivity by about 10% (from −4 to +21%), so it's probably a little low here, unless other charges screen that pull. The rates at the lowest frequencies typically rose by half, and at most nearly threefold, while some others fell. In 56 more tests it moved the lowest resonance by over 10% in about a tenth, and at most by a factor of two.", "Spin–orbit coupling is left out.", "In r²SCAN, the added resistivity at 1e20 per cm³ changes by 4.5% without the finest mesh of wavevectors, by relaxation times, and by 2.4% if the second neighbours' own force constants come from the strain alone.", "In the small supercell, one k-point leaves a force of up to 0.25 eV/Å in r²SCAN on the structure that was relaxed with several. So the defect feels its periodic images strongly there, and the other methods' differences from r²SCAN are less sure.", "The pure crystal's own force constants and scattering rates were calculated once beforehand, in 392 core-hours, which the runs below leave out.", "VASP prints its BRMIX warning once in a charged cell's first, rough run, since that starts from neutral atoms' density. That one is harmless."]}, "run_times": ["r²SCAN relaxation in VASP, 2 runs (72 to 256 atoms): 265 to 1,167 s each on 32 vCPUs (AMD EPYC, Intel Xeon).", "r²SCAN relaxation in VASP (72 atoms): 151 s on 16 vCPUs (AMD EPYC).", "r²SCAN force constants in VASP (72 atoms): 1,685 s on 16 vCPUs (Intel Xeon).", "the change in the force constants, and the supercell's stability, 4 runs: 2 to 3 s each on 4 vCPUs (AMD EPYC).", "r²SCAN force constants in VASP, 3 runs (256 atoms): 2,006 to 3,446 s each on 32 vCPUs (AMD EPYC).", "the T-matrix, and the Boltzmann equation in phono3py, 3 runs: 336 to 435 s each on 16 vCPUs (AMD EPYC).", "the scattering's phase shifts, for any resonances, 3 runs: 73 to 77 s each on 16 vCPUs (AMD EPYC, Intel Xeon).", "HSE06 relaxation in VASP (72 atoms): 197 s on 16 vCPUs (Intel Xeon).", "HSE06 force constants in VASP (72 atoms): 1,209 s on 16 vCPUs (Intel Xeon).", "PBEsol relaxation in VASP (72 atoms): 56 s on 16 vCPUs (Intel Xeon).", "PBEsol force constants in VASP (72 atoms): 357 s on 16 vCPUs (AMD EPYC)."]}